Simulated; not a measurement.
{"formula": "C8H16CuN4O2", "space_group": "P-1", "property": "relaxed structure and formation energy", "method": {"name": "r²SCAN+rVV10", "program": "dft", "known_error": "On molecular and organic crystals with hydrogen in our tests, none with a Hubbard U, it put 14 formation energies 0.1 eV per atom below their measured enthalpies, and made volumes 5% too small, on average. Its competing phases and elements may have used any of our builds. Put on one zero, their energies agreed within 0.13 meV per atom in nine of ten, but about one magnetic run in fifty ended in another state."}, "notes": ["The hull is built from a list of measured and predicted phases of these elements, in the same method. Most of those were relaxed by a learned potential and then loosely by DFT, which in a few left the potential's cell as it was.", "In our tests the cohesive energies of 22 transition metals missed by 0.4 eV per atom on average, and a compound carries its elements' errors in proportion.", "The formation energy leaves out zero-point energy, which matters with so much hydrogen.", "The cohesive energy is relative to free atoms, and not to free molecules.", "An organic compound can lie far above the hull and still keep, since its bonds change only over high barriers.", "The groups are judged by their atoms' distances, and leave out bonds to metals.", "A label such as N1 counts that element's sites, in the structure's order.", "The formation energy is relative to N₂ molecules, H₂ molecules, fcc Cu, graphite and O₂ molecules.", "Our list of phases has no other structure of this formula, so none was compared.", "Without a U, the gap in r²SCAN+rVV10 of a compound with moments on an open d shell can be several times too narrow.", "r²SCAN+rVV10 can choose the wrong magnetic order, or give one to a crystal that really has none."], "caution": "Some of these results are doubtful; see the notes after them.", "values": {"formation_energy_eV_per_atom": -0.22, "energy_above_hull_meV_per_atom": 179, "cohesive_energy_eV_per_atom": 4.35, "band_gap_eV": 1.56, "gap_is_direct": false, "least_direct_gap_eV": 1.61, "density_g_per_cm3": 1.65, "volume_Å3_per_atom": 8.54, "magnetic_order": "antiferromagnetic", "kind_of_order_is_decided_in_this_method": false, "net_moment_μB_per_formula_unit": 0.0, "covalent_groups_of_non_metals_per_formula_unit": {"CNO": 2, "C6H16N2": 1}, "dimensions_of_bonding": 0, "is_polar": false, "nearest_neighbours_Å": {"H–C": 1.09, "N–C": 1.19, "C–O": 1.2, "N–Cu": 1.93}, "neighbours": {"N1 and N3": "1 C at 1.19 to 1.20 Å and 1 Cu at 1.93 to 1.94 Å (C–N–Cu 132 to 146°)", "N2 and N4": "3 C at 1.47 to 1.48 Å and 1 Cu at 2.06 to 2.07 Å", "H1, H2, H3, H4, H5, H6, H7, H8, H9, H10, H11, H12, H13, H14, H15 and H16": "1 C at 1.09 to 1.10 Å", "Cu": "4 N at 1.93 to 2.07 Å and 1 O at 2.65 Å", "C1 and C4": "2 H at 1.09 to 1.10 Å (107 to 108° apart), 1 N at 1.48 Å and 1 C at 1.51 Å (N–C–C 109 to 110°)", "C2 and C5": "1 N at 1.19 to 1.20 Å and 1 O at 1.20 Å (N–C–O 177°)", "C3, C6, C7 and C8": "3 H at 1.09 to 1.10 Å and 1 N at 1.47 to 1.48 Å", "O1": "1 C at 1.20 Å and 1 Cu at 2.65 Å (C–O–Cu 108°)", "O2": "1 C at 1.20 Å"}, "shortest_distances_of_other_pairs_Å": {"Cu–C": 2.84}, "lowest_mixture_of_other_formulas": [{"formula": "NH3·H2O", "space_group": "Pbca", "share_of_atoms": 0.452, "formation_energy_eV_per_atom": -0.675}, {"formula": "NH3", "space_group": "P2_13", "share_of_atoms": 0.258, "formation_energy_eV_per_atom": -0.365, "structure_is_from": "the Materials Project"}, {"formula": "C", "share_of_atoms": 0.258}, {"formula": "Cu", "share_of_atoms": 0.032}], "energy_above_that_mixture_meV_per_atom": 179}, "structure": {"cell": {"a": 7.397, "b": 8.599, "c": 9.155, "alpha": 77.79, "beta": 70.12, "gamma": 78.21}, "sites": [["N", "2i", 0.1348, 0.4425, 0.1333], ["N", "2i", 0.1359, 0.1792, 0.6504], ["N", "2i", 0.2263, 0.4883, 0.6296], ["N", "2i", 0.2477, 0.7231, 0.1755], ["H", "2i", 0.0177, 0.0117, 0.8434], ["H", "2i", 0.028, 0.2702, 0.4566], ["H", "2i", 0.0451, 0.9563, 0.6625], ["H", "2i", 0.1946, 0.8683, 0.9735], ["H", "2i", 0.2261, 0.1092, 0.4256], ["H", "2i", 0.2236, 0.8208, 0.3733], ["H", "2i", 0.2653, 0.3056, 0.4287], ["H", "2i", 0.3055, 0.9496, 0.1937], ["H", "2i", 0.3132, 0.6719, 0.9475], ["H", "2i", 0.3095, 0.1001, 0.7992], ["H", "2i", 0.3655, 0.566, 0.3412], ["H", "2i", 0.3844, 0.0031, 0.6297], ["H", "2i", 0.4242, 0.2054, 0.6111], ["H", "2i", 0.445, 0.8172, 0.9624], ["H", "2i", 0.4348, 0.5055, 0.1536], ["H", "2i", 0.5387, 0.6641, 0.1789], ["Cu", "2i", 0.0028, 0.382, 0.7513], ["C", "2i", 0.0027, 0.0584, 0.7272], ["C", "2i", 0.1226, 0.3427, 0.0665], ["C", "2i", 0.1644, 0.2183, 0.48], ["C", "2i", 0.2036, 0.8635, 0.2579], ["C", "2i", 0.2767, 0.608, 0.6398], ["C", "2i", 0.3037, 0.7737, 0.004], ["C", "2i", 0.3266, 0.1175, 0.6744], ["C", "2i", 0.4073, 0.6075, 0.2148], ["O", "2i", 0.1204, 0.24, 0.996], ["O", "2i", 0.3324, 0.7279, 0.6432]], "relaxed_in": "r²SCAN+rVV10", "before_relaxation": {"source": "a measured one from the Crystallography Open Database", "space_group": "P-1", "cell": {"a": 7.656, "b": 8.613, "c": 9.671, "alpha": 78.89, "beta": 71.43, "gamma": 77.98}, "sites": [["N", "2i", 0.1227, 0.435, 0.1381], ["N", "2i", 0.1333, 0.1811, 0.6598], ["N", "2i", 0.2201, 0.4915, 0.6402], ["N", "2i", 0.2325, 0.7181, 0.1754], ["H", "2i", 0.0229, 0.0175, 0.8302], ["H", "2i", 0.0387, 0.2564, 0.4823], ["H", "2i", 0.0395, 0.9723, 0.6761], ["H", "2i", 0.1957, 0.8438, 0.9854], ["H", "2i", 0.2083, 0.1165, 0.4569], ["H", "2i", 0.2111, 0.8318, 0.3478], ["H", "2i", 0.2411, 0.2907, 0.455], ["H", "2i", 0.2751, 0.9379, 0.1946], ["H", "2i", 0.2985, 0.6681, 0.9679], ["H", "2i", 0.3093, 0.1012, 0.7849], ["H", "2i", 0.3559, 0.5806, 0.3233], ["H", "2i", 0.3657, 0.0153, 0.6445], ["H", "2i", 0.4046, 0.1902, 0.6301], ["H", "2i", 0.4064, 0.798, 0.9811], ["H", "2i", 0.4109, 0.509, 0.1752], ["H", "2i", 0.499, 0.6546, 0.1831], ["Cu", "2i", 0.0079, 0.3849, 0.7552], ["C", "2i", 0.0076, 0.0602, 0.7336], ["C", "2i", 0.1272, 0.3399, 0.0666], ["C", "2i", 0.1575, 0.214, 0.4994], ["C", "2i", 0.1917, 0.8626, 0.2513], ["C", "2i", 0.2758, 0.6078, 0.6317], ["C", "2i", 0.2882, 0.7607, 0.0132], ["C", "2i", 0.3197, 0.1162, 0.6818], ["C", "2i", 0.3884, 0.6056, 0.218], ["O", "2i", 0.1355, 0.2407, 0.9904], ["O", "2i", 0.3371, 0.7275, 0.6181]]}}, "measured": ["Measured at an unlisted temperature: a = 7.656 Å, b = 8.613 Å, c = 9.671 Å, α = 78.89°, β = 71.43° and γ = 77.98° (Luo et al., Acta Crystallographica C, 2003; COD 2013620). The relaxed volume is 9.6% smaller. In the measured cell, the relaxed fractional coordinates put every atom but H within 0.24 Å of its measured place, and every H within 0.35 Å. A measured place of H is often rough, above all where it was found with X-rays, which hardly see H and put it too near the atom that it is bonded to. One C atom's nearest N in the measured crystal lies at 1.15 Å, and in the relaxed one those two lie 1.20 Å apart. Either the calculation or the measurement may be at fault, since published coordinates are often much less sure than the cell."], "notes_on_the_results": {"notes": ["DFT reaches this structure both by itself and after a learned potential has taken the relaxation's first steps. No distortion of lower symmetry was looked for, except any that an order of spins or orbitals brings, so the crystal may be unstable against one.", "The lowest orders that were compared lie within 1 meV per magnetic atom of each other, so in this method the crystal would order only below about 10 K, if at all, unless other pairs of spins couple more strongly.", "Its volume ends 10% smaller than in the measured structure from which it began. The calculation leaves out thermal and zero-point expansion.", "The strongest bonds, judged by their lengths, form separate CuC₈O₂N₄H₁₆ groups, and the shortest contact between those is H–H at 2.10 Å. Between atoms other than H it is Cu–O at 2.65 Å.", "The magnetic order is undecided, since the lowest states are too close to rank with confidence.", "The gap depends on the order: in r²SCAN+rVV10 and on the same k-points, another state, with a net moment of 1.0 μB per formula unit, has a gap that is 0.09 eV narrower.", "The band gap is indirect, from the zone-boundary point k = (0.5, 0.5, 0.5) to the zone-boundary point k = (0, 0, 0.5). The least direct gap lies at the zone-boundary point k = (0.5, 0.5, 0). Here k is in the reciprocal axes of the conventional cell."]}, "run_times": {"relaxation_and_ground_state": ["The learned potential PET-MAD, first guess at the structure, which DFT may not use (62 atoms): 48 s on 4 vCPUs (AMD EPYC).", "r²SCAN+rVV10 single point, 24 runs: from 6 s (62 atoms, 12 k-points, light settings) to 31 s (62 atoms, 12 k-points, spin-polarised, light settings) on 16 vCPUs, summing to 7.3 min.", "r²SCAN+rVV10 relaxation, 5 runs (62 atoms, spin-polarised): from 17 s (12 k-points, 9 steps) to 2.9 min (80 k-points, 2 steps) on 16 vCPUs, summing to 5.9 min.", "r²SCAN+rVV10 single point with band energies, 2 runs (62 atoms, 80 k-points, spin-polarised): 1.9 min (bands at 29 k-points) and 2.4 min (bands at 53 k-points) on 16 vCPUs (Intel Xeon).", "Together these used 4.7 vCPU-hours."]}}